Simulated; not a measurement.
{"formula": "La4AuSe3", "space_group": "P2/c", "property": "orbital make-up of the electronic states", "method": {"name": "r²SCAN+rVV10, with Löwdin's projections of the states", "program": "our DFT code", "known_error": "In our tests on 61 crystals, our DFT code and VASP agreed within 0.05 eV on a centre and 1 point on a share nine times in ten, but another choice of orbitals often changes a share by 10 to 60% of itself, and typically moves a centre by 0.1 eV, or by 0.3 for an early metal's d and 0.7 for a metal's p."}, "notes": ["Our DFT code projects the states on free atoms' orbitals, made orthogonal by Löwdin's method, and our own script averages over energy, so counts and shares are approximate.", "A shell's centre is the mean energy of the middle 80% of its filled states, over all its element's atoms, and its marks are the means around their 10% and 90% points. Its count includes its share of the bonds, so a formally empty shell has one too.", "Energies are from the Fermi level, and states are counted down to −12 eV, or −17 for La 5d and Se 4p. A shell may have gaps between its marks, so its centre is a mean and needn't be a level. Weight in a distant band can pull a mark far out, and the centre too.", "Densities of states are of both spins, and are converged to about 5%, except beside narrow peaks and in dips. Those at the Fermi level are averaged over about 0.1 eV, so beside a steep edge they take in its tail.", "The rest of the states lies in shells that aren't named, such as most elements' outer s, or in no orbital, as between the atoms. Most metals' empty p shells aren't projected on, so their neighbours' counts and shares take in part of that weight.", "The d shell of La is wide enough to take in part of the neighbours' states, so its weight in the filled states and at the Fermi level can be too high.", "The f shell of La is empty in the free atom, so its count is mixed in from other states, and its weight in the filled states and at the Fermi level depends much on the projection.", "These states are calculated without spin–orbit coupling, which would split Au 5d and Se 4p."], "structure": {"cell": {"a": 7.549, "b": 8.663, "c": 7.438, "beta": 109.41}, "sites": [["La", "4g", 0.2482, 0.1251, 0.001], ["La", "4g", 0.252, 0.3742, 0.5015], ["Au", "2e", 0, 0.6242, 0.25], ["Se", "2e", 0, 0.1243, 0.25], ["Se", "2f", 0.5, 0.3726, 0.25], ["Se", "2f", 0.5, 0.8792, 0.25]], "relaxed_in": "r²SCAN+rVV10", "starting_structure": "a calculated one from the Alexandria database"}, "values": {"filled_shells": {"La 5d": {"electrons_per_atom": 2.2, "centre_eV": -2.75, "lower_mark_eV": null, "upper_mark_eV": -0.2}, "La 4f": {"electrons_per_atom": 0.2, "centre_eV": -2.65, "lower_mark_eV": -4.8, "upper_mark_eV": -0.1}, "Au 5d": {"electrons_per_atom": 9.5, "centre_eV": -5.17, "lower_mark_eV": -5.4, "upper_mark_eV": -4.7}, "Se 4p": {"electrons_per_atom": 4.4, "centre_eV": -4.2, "lower_mark_eV": -5.1, "upper_mark_eV": -3.6}}, "states_at_the_fermi_level_per_eV_per_atom": 0.73, "mean_states_per_eV_per_atom_in_ranges_from_the_fermi_level": {"−1.5 to 0 eV": 0.42, "−0.3 to 0 eV": 0.58, "0 to 0.3 eV": 0.69, "0 to 1.5 eV": 0.97}, "shares_at_the_fermi_level_percent": {"La 5d": 71, "La 4f": 10, "Se 4p": 4, "Au 5d": 1, "the rest": 14}, "states_at_the_fermi_level_per_eV_per_atom_of_its_element": {"La 5d": 1.03, "La 4f": 0.14, "Au 5d": 0.074, "Se 4p": 0.076}}, "ground_state": {"method": "r²SCAN+rVV10", "program": "our DFT code", "energy_above_hull_meV_per_atom": 33, "magnetic_order": "none"}, "notes_on_the_results": {"notes": ["Part of La 5d lies far down, among the s bands, which pull its lower mark down to −7.5 eV, so that isn't given as a value.", "Within 1.5 eV of the Fermi level the density of states, per eV and atom and averaged over about 0.1 eV, is highest (2.53) at the upper end of that range. Unaveraged, it is under 0.002, as in a gap or a very light band, from about −3.33 to −1.03 eV."]}, "run_times": {"this_property": ["Our DFT code, r²SCAN+rVV10 single point with density of states (16 atoms, 100 k-points, 720-point k-mesh for the density of states): 92 s on 16 vCPUs (AMD EPYC)."]}}